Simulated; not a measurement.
{"formula": "CsLiMgS2", "space_group": "C2/m", "property": "spin–orbit splittings at the band edges", "method": {"name": "r²SCAN with spin–orbit coupling", "program": "dft", "known_error": "In our tests on 11 semiconductors with no atom heavier than tellurium, r²SCAN's split-off energies were typically 5% under the measured ones (in Carrier and Wei, arXiv:cond-mat/0403409), while its gaps are usually too narrow, and its spin splittings have had only one test against measurement (Sakano et al., arXiv:1205.3005)."}, "notes": ["The bands, and so the gap, were made self-consistent with spin–orbit coupling, with no atom moved.", "The crystal has an inversion, which with time reversal keeps every level twofold, so no band's spins are split.", "Coordinates of k are in the reciprocal axes of the conventional cell.", "The remaining notes are on the crystal's structure and ground state.", "The gap in r²SCAN+rVV10 is typically 20 to 30% too narrow, by our tests."], "values": {"r²SCAN_gap_without_the_coupling_eV": 3.87, "r²SCAN_gap_with_the_coupling_eV": 3.86, "valence_top_at": "near k = (0.5, 0, −0.17)", "conduction_bottom_at": "Γ", "valence_spin_splitting_meV": 0, "valence_spin_splitting_coefficient_α_eV_Å": 0, "conduction_spin_splitting_meV": 0, "conduction_spin_splitting_coefficient_α_eV_Å": 0}, "structure": {"cell": {"a": 13.304, "b": 4.116, "c": 10.349, "beta": 119.42}, "sites": [["Cs", "4i", 0.1661, 0, 0.1302], ["Li", "4i", 0.3424, 0, 0.5586], ["Mg", "4i", 0.0296, 0, 0.6678], ["S", "4i", 0.1599, 0, 0.5642], ["S", "4i", 0.4678, 0, 0.2002]], "relaxed_in": "r²SCAN+rVV10", "starting_structure": "a calculated one from the Alexandria database"}, "ground_state": {"method": "r²SCAN+rVV10", "program": "dft", "energy_above_hull_meV_per_atom": 21, "magnetic_order": "none"}, "notes_on_the_results": {"notes": ["Without the coupling, neither edge is a threefold level that lies clear of the other bands, so no split-off energy is given.", "The remaining notes are on the crystal's structure and ground state.", "The crystal lies 21 meV per atom above another structure of this formula, one from OQMD in space group I-4m2."]}, "run_times": {"this_property": ["r²SCAN single point, 2 runs (10 atoms): 5 s (36 k-points) and 6 s (144 k-points) on 4 vCPUs (AMD EPYC).", "r²SCAN single point with band energies (10 atoms, 36 k-points, bands at 90 k-points): 7 s on 16 vCPUs (Intel Xeon).", "r²SCAN single point with band energies (10 atoms, 36 k-points, bands at 27 k-points): 5 s on 4 vCPUs (AMD EPYC).", "r²SCAN+SOC single point with band energies (10 atoms, 36 k-points, with a search for the band edges over many further k-points): 10 s on 16 vCPUs (Intel Xeon).", "Together these used 5.6 vCPU-minutes."]}}